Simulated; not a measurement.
{"formula": "AgAl5Se8", "space_group": "P-42m", "property": "surface energy and band edges", "of": {"face": "(1 0 1)", "termination": "Se, with Se at 0.16 Å and 2 Al at 0.78 Å beneath it as cut"}, "method": {"name": "r²SCAN+rVV10 on a slab, with HSE06 for the band edges that are marked so", "program": "dft", "known_error": "In our tests on ten faces, ionisation energies were on average 0.4 eV off in HSE06 and 0.8 in r²SCAN, and up to 1.1 and 1.7 too low (MgO), and seven faces' affinities 0.3 and 0.4 eV off on average, and up to 0.9 and 1.2; the surface energy is untested."}, "notes": ["The band edges are the crystal's own, and leave out the face's states in the gap.", "The cut breaks 5.7 Al–Se (2.36 to 2.46 Å) bonds per nm², for the two new faces together.", "The slab is bare and stoichiometric. A learned potential (PET-OMat) chose its cut and starting positions, from which r²SCAN+rVV10 relaxed it, with its middle held. A reconstruction may have been missed.", "The remaining notes are on the crystal's structure and ground state.", "r²SCAN+rVV10 puts Cu's and Ag's filled d levels too high, so such a compound's gap is typically 0.6 to 1.1 eV too narrow, and can close."], "values": {"surface_energy_J_per_m2": 0.68, "ionisation_energy_eV": 5.74, "electron_affinity_eV": 3.95, "ionisation_energy_hse06_eV": 6.1, "electron_affinity_hse06_eV": 3.85, "gap_at_face_eV": 1.61, "empty_surface_states_below_conduction_bottom_eV": 0.17, "tensile_surface_stress_averaged_over_directions_N_per_m": 0.5, "outer_atoms_move_out_from_slab_middle_A": {"Se": 0.35}}, "structure": {"cell": {"a": 5.447, "c": 11.552}, "sites": [["Ag", "1a", 0, 0, 0], ["Al", "1b", 0.5, 0.5, 0.5], ["Al", "4m", 0, 0.5, 0.2562], ["Se", "4n", 0.2362, 0.2362, 0.3885], ["Se", "4n", 0.2689, 0.2689, 0.8611]], "relaxed_in": "r²SCAN+rVV10", "starting_structure": "a calculated one, made by putting other elements into a structure from the Materials Project or the Crystallography Open Database and relaxing it with the learned potential PET-OMat", "slab": {"atoms": 70, "thickness_A": 24.6, "surface_cell": {"a": 5.45, "b": 12.77, "gamma": 90.0}}}, "ground_state": {"method": "r²SCAN+rVV10", "program": "dft", "energy_above_hull_meV_per_atom": 14, "magnetic_order": "none"}, "run_times": {"this_property": ["The learned potential PET-OMat, first guess at the structure, which DFT may not use (14 atoms): 7 s on 4 vCPUs (AMD EPYC).", "The learned potential PET-OMat, screening and relaxations of candidate slabs, 3 runs (at most 128 atoms): from 1.9 min (1 face) to 7.4 min (13 faces) on 16 vCPUs, summing to 11 min.", "r²SCAN+rVV10 relaxation in a fixed cell, 6 runs (cell with vacuum): from 30 s (56 atoms, 6 k-points, 6 steps) to 2.2 min (84 atoms, 4 k-points, 6 steps) on 16 vCPUs (Intel Xeon), summing to 7.6 min.", "r²SCAN+rVV10 single point, 6 runs: from 36 s (28 atoms, 6 k-points, cell with vacuum) to 87 s (28 atoms, 8 k-points, cell with vacuum) on 4 vCPUs (Intel Xeon), summing to 5.6 min.", "r²SCAN+rVV10 single point, 6 runs (cell with vacuum): from 20 s (42 atoms, 8 k-points) to 64 s (84 atoms, 4 k-points) on 16 vCPUs, summing to 4.5 min.", "r²SCAN+rVV10 single point with band energies, 3 runs (cell with vacuum): from 79 s (84 atoms, 4 k-points, bands at 12 k-points) to 3.0 min (70 atoms, 8 k-points, bands at 18 k-points) on 16 vCPUs, summing to 6.1 min.", "r²SCAN+rVV10 single point with band energies, 2 runs (14 atoms, bands at 1 k-point): 18 s (18 k-points) and 23 s (36 k-points) on 4 vCPUs (Intel Xeon).", "HSE06 single point with band energies (14 atoms, 36 k-points, bands at 1 k-point): 10 s on 16 vCPUs (AMD EPYC).", "HSE06 single point, 3 runs (cell with vacuum): from 42 s (42 atoms, 3 k-points) to 3.4 min (56 atoms, 4 k-points) on 16 vCPUs, summing to 5.5 min.", "Together these used 9.8 vCPU-hours.", "These runs were for 3 cuts of its faces together."]}}